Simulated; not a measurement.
{"material": "amorphous SiO₂/largely crystalline HfO₂ with an oxide layer of 75% Ba and 25% Ag", "family": "dipole layers between amorphous silica and largely crystalline hafnia", "design": {"dopant": "Ba", "codopant": "Ag", "share": 25}, "added_cations_1e14_per_cm2": {"Ag": 1.81, "Ba": 5.44}, "method": "Learned potentials made this structure. NEP89 quenched the two films, and PET-MAD relaxed them, and then, with every mass set to 25 u, melted the middle of the stack at 5000 K, held it at 3200 K for 4.5 ps, cooled it to 1400 K in 9 ps and then to 100 K, and relaxed it. r²SCAN at 500 eV (PAW, Γ point, dipole correction) then relaxed it for up to 12 steps, towards 0.12 eV/Å. Atoms tagged 0 stayed where the potentials put them, and those tagged 2 moved as one body. The undoped stacks' and crystalline oxides' values were calculated beforehand in the DFT code, with the same PAW files. A threshold shift is the vacuum step of a blank, which is the same stack with a layer of HfO₂, less this stack's.", "check_against_measurements": "This method missed its check: for six elements, differences between mean shifts were 0.32 V off, where 0.25 was allowed and predicting no change gives 0.44. That supports a large change's direction, and not its size. The other quantities are unchecked. No measured shift was compared for Ag. No measured shift was compared for Ba.", "limits": "There is no silicon channel, gate metal or fixed charge, and the layer was put at the interface by hand. The potentials have no explicit long-range electrostatics. PET-MAD's energies favour large dipoles more than r²SCAN's do, so it probably exaggerates differences between layers. The slab's free faces can set its gap. The melt's height is fixed by an assumed volume for each oxide, which the added thickness mostly repeats.", "note": "This is one small glass. Its step scatters from glass to glass by 0.6 to 1.2 V, depending on the layer, so only the mean of many is a prediction. A state's shares are as the DFT code divides it among the atoms, and another division would give other shares.", "zero_of_the_shifts": "The blank only adds HfO₂ to HfO₂, which should shift nothing, yet its vacuum step lies 0.26 ± 0.05 V from that of the stack with no layer, for an unknown cause. So the zero of these shifts is unsure by about that much, and those from the blank were mostly more negative than the measured ones.", "threshold_shift_of_all_cells_V": {"mean": -1.365, "standard_error": 0.095, "cells": 126, "mean_from_the_stack_with_no_layer": -1.102}, "r2SCAN": {"vacuum_step_hafnia_less_silica_eV": 1.085, "slab_gap_eV": 3.042, "highest_filled_state_shares": {"O": 0.58, "Si": 0.0, "Hf": 0.03, "Ba": 0.0, "Ag": 0.38}, "lowest_empty_state_shares": {"O": 0.72, "Si": 0.25, "Hf": 0.0, "Ba": 0.02, "Ag": 0.01}, "threshold_shift_V": -2.481, "largest_force_left_eV_per_angstrom": 0.088, "dopants": {"Ag": {"effective_coordination_number": 2.76, "oxygen_bond_angstrom": 2.176, "share_of_its_oxygens_on_Si": 0.17, "share_of_its_oxygens_on_Hf": 0.83}, "Ba": {"effective_coordination_number": 4.95, "oxygen_bond_angstrom": 2.679, "share_of_its_oxygens_on_Si": 0.46, "share_of_its_oxygens_on_Hf": 0.58}}, "Si_O_Si_bridges": 44, "oxygens_on_one_Si": 8, "O_O_bonds": 0}, "structure_from_the_learned_potentials": {"cell_angstrom": [10.5, 10.5, 29.0], "elements": "O O Si O Si O O O O O Si Si O O O O O O O Si O O Si O O O O O Si O O O O Si O Si O Si O O Si O O O Si O O O Si O Si Si Si Si Si O O O O O O O O O Si Si Si Si O Si O Si O O O Hf O O O O O O O Hf Hf O O O O O Hf Hf O O O O O O Hf Hf O O Hf O Hf O O Hf Hf O Hf Hf O O Hf O Hf O O Hf O O O O O O Hf O Hf O O Hf O O O Hf O Hf Hf O O Hf Hf O O Ba O Ag O O Ba Ba Ba O Ba Ag Ba O O", "tags": "111011001000011111000100110010101011101010011011010000000011000001111111212212121112222111212211112111111221122112221222212122221122111211222112111111111111111", "positions_angstrom": [[2.469, 3.585, 11.655], [10.215, 4.647, 9.277], [1.26, 0.69, 9.054], [2.556, 7.418, 8.473], [1.565, 2.188, 11.72], [8.64, 1.824, 13.329], [2.048, 0.667, 7.646], [3.734, 3.728, 5.712], [1.314, 9.643, 9.576], [0.396, 8.59, 7.428], [4.088, 7.032, 8.123], [5.14, 9.681, 6.594], [4.251, 5.845, 7.035], [2.037, 1.264, 12.87], [4.895, 8.075, 11.758], [8.188, 4.064, 12.078], [0.192, 7.304, 9.627], [0.764, 5.632, 11.47], [7.866, 5.01, 7.323], [4.957, 4.532, 6.397], [5.914, 10.472, 7.795], [8.253, 10.45, 9.013], [1.022, 4.642, 8.286], [4.654, 8.32, 7.333], [8.344, 1.947, 10.62], [6.442, 8.823, 9.911], [7.579, 8.41, 7.624], [7.849, 2.363, 8.063], [8.958, 2.597, 11.994], [9.134, 9.117, 5.552], [0.042, 2.754, 11.701], [1.551, 3.405, 7.374], [6.984, 4.241, 9.709], [1.189, 8.236, 8.776], [5.99, 2.992, 18.005], [10.17, 5.954, 10.299], [5.281, 3.298, 13.056], [7.139, 3.821, 8.143], [4.713, 5.471, 14.739], [9.204, 5.132, 5.18], [2.209, 5.039, 11.021], [6.347, 9.361, 5.518], [3.873, 10.435, 5.92], [2.238, 4.904, 9.367], [4.846, 6.636, 11.058], [7.524, 7.031, 5.437], [6.172, 5.809, 11.589], [1.977, 1.601, 10.191], [2.306, 0.413, 6.062], [5.307, 0.243, 11.358], [7.704, 5.474, 5.775], [7.001, 9.549, 8.618], [0.225, 5.644, 5.568], [2.143, 3.384, 5.832], [7.676, 8.526, 5.999], [5.615, 3.677, 7.614], [6.231, 4.824, 5.368], [2.024, 1.841, 5.329], [4.899, 6.608, 9.439], [10.31, 1.397, 8.827], [0.423, 7.21, 5.112], [0.58, 5.734, 7.162], [1.295, 9.807, 5.397], [1.266, 4.502, 5.003], [0.193, 8.676, 5.837], [5.187, 3.982, 14.496], [7.498, 5.059, 11.018], [8.727, 1.46, 9.13], [8.636, 6.176, 10.727], [6.035, 2.733, 16.434], [7.132, 9.21, 12.52], [5.988, 9.298, 11.407], [9.16, 6.883, 22.162], [6.905, 1.35, 16.379], [7.41, 9.636, 23.935], [5.662, 8.347, 23.556], [3.917, 0.168, 20.41], [2.164, 4.363, 21.972], [0.941, 7.522, 16.872], [3.914, 1.953, 23.994], [0.229, 9.268, 14.703], [9.063, 6.493, 15.172], [5.862, 5.596, 18.281], [9.166, 3.104, 23.56], [0.411, 0.519, 22.461], [5.668, 4.355, 21.975], [0.416, 1.953, 23.989], [5.796, 0.229, 18.434], [9.082, 8.017, 18.106], [7.336, 3.058, 20.138], [9.16, 8.348, 23.554], [9.17, 9.416, 19.83], [3.907, 9.637, 23.93], [7.411, 7.196, 23.982], [6.065, 8.188, 17.873], [3.728, 8.388, 19.317], [3.949, 5.526, 20.389], [0.323, 0.285, 20.306], [7.412, 5.764, 22.456], [7.419, 1.566, 18.788], [7.538, 0.307, 20.367], [0.647, 2.102, 16.536], [5.463, 9.306, 19.829], [1.83, 0.101, 18.12], [0.244, 1.501, 18.321], [3.909, 7.198, 23.982], [3.912, 4.393, 23.928], [2.262, 4.352, 19.867], [9.729, 8.145, 15.927], [0.407, 9.639, 23.926], [3.91, 5.766, 22.456], [7.433, 6.799, 18.692], [7.5, 5.56, 20.323], [7.416, 1.951, 23.997], [3.912, 0.519, 22.468], [0.413, 4.394, 23.923], [2.19, 9.597, 19.837], [5.666, 9.606, 21.977], [2.162, 6.886, 22.158], [5.666, 3.102, 23.562], [2.164, 1.634, 22.174], [8.987, 2.781, 18.224], [5.661, 6.88, 22.165], [1.938, 5.471, 18.276], [2.159, 9.609, 21.972], [9.164, 4.358, 21.972], [2.165, 3.105, 23.558], [5.665, 1.63, 22.18], [6.354, 9.76, 16.658], [3.848, 3.209, 19.493], [9.162, 1.634, 22.176], [7.413, 0.516, 22.469], [0.325, 5.503, 20.354], [9.146, 5.474, 18.278], [0.552, 8.28, 19.807], [2.161, 8.35, 23.551], [7.355, 8.277, 20.078], [5.57, 4.291, 19.766], [0.411, 5.768, 22.45], [7.416, 4.392, 23.93], [9.156, 9.609, 21.975], [9.177, 4.118, 19.836], [0.33, 6.709, 18.569], [0.412, 7.198, 23.978], [4.606, 2.755, 15.596], [9.427, 3.91, 15.784], [4.905, 9.602, 15.443], [9.326, 10.142, 13.366], [0.617, 3.053, 19.599], [3.465, 5.922, 11.482], [3.789, 6.8, 17.062], [6.8, 7.146, 14.122], [6.238, 0.905, 13.731], [6.711, 3.822, 15.378], [4.734, 2.472, 10.623], [3.553, 1.47, 18.305], [2.131, 0.351, 15.243], [9.041, 0.236, 18.277], [7.864, 9.052, 15.627]]}, "structure_after_r2SCAN": {"cell_angstrom": [10.5, 10.5, 29.0], "elements": "O O Si O Si O O O O O Si Si O O O O O O O Si O O Si O O O O O Si O O O O Si O Si O Si O O Si O O O Si O O O Si O Si Si Si Si Si O O O O O O O O O Si Si Si Si O Si O Si O O O Hf O O O O O O O Hf Hf O O O O O Hf Hf O O O O O O Hf Hf O O Hf O Hf O O Hf Hf O Hf Hf O O Hf O Hf O O Hf O O O O O O Hf O Hf O O Hf O O O Hf O Hf Hf O O Hf Hf O O Ba O Ag O O Ba Ba Ba O Ba Ag Ba O O", "tags": "111011001000011111000100110010101011101010011011010000000011000001111111212212121112222111212211112111111221122112221222212122221122111211222112111111111111111", "positions_angstrom": [[2.442, 3.523, 11.708], [10.204, 4.65, 9.261], [1.274, 0.691, 9.077], [2.556, 7.418, 8.473], [1.533, 2.124, 11.779], [8.66, 1.795, 13.323], [2.048, 0.667, 7.646], [3.734, 3.728, 5.712], [1.317, 9.637, 9.568], [0.396, 8.59, 7.428], [4.088, 7.032, 8.123], [5.14, 9.681, 6.594], [4.251, 5.845, 7.035], [1.913, 1.234, 12.991], [4.753, 8.047, 11.652], [8.168, 4.027, 12.058], [0.211, 7.288, 9.628], [0.765, 5.592, 11.471], [7.866, 5.01, 7.323], [4.957, 4.532, 6.397], [5.914, 10.472, 7.795], [8.275, 10.446, 8.955], [1.022, 4.642, 8.286], [4.654, 8.32, 7.333], [8.313, 1.907, 10.617], [6.435, 8.865, 9.929], [7.579, 8.41, 7.624], [7.849, 2.363, 8.063], [8.946, 2.569, 11.982], [9.134, 9.117, 5.552], [0.02, 2.716, 11.654], [1.551, 3.405, 7.374], [7.008, 4.255, 9.699], [1.189, 8.236, 8.776], [5.986, 2.682, 18.261], [10.179, 5.944, 10.305], [5.446, 3.072, 13.32], [7.139, 3.821, 8.143], [4.874, 5.241, 14.97], [9.204, 5.132, 5.18], [2.198, 4.963, 11.038], [6.347, 9.361, 5.518], [3.873, 10.435, 5.92], [2.223, 4.866, 9.382], [4.823, 6.584, 11.041], [7.524, 7.031, 5.437], [6.159, 5.777, 11.587], [1.986, 1.537, 10.259], [2.306, 0.413, 6.062], [5.346, 0.189, 11.53], [7.704, 5.474, 5.775], [7.001, 9.549, 8.618], [0.225, 5.644, 5.568], [2.143, 3.384, 5.832], [7.676, 8.526, 5.999], [5.615, 3.677, 7.614], [6.231, 4.824, 5.368], [2.024, 1.841, 5.329], [4.9, 6.562, 9.42], [10.324, 1.404, 8.842], [0.423, 7.21, 5.112], [0.58, 5.734, 7.162], [1.295, 9.807, 5.397], [1.266, 4.502, 5.003], [0.193, 8.676, 5.837], [5.335, 3.744, 14.769], [7.504, 5.06, 11.019], [8.732, 1.454, 9.125], [8.646, 6.168, 10.737], [6.079, 2.438, 16.694], [7.016, 8.935, 12.597], [5.94, 9.208, 11.465], [9.142, 6.574, 22.436], [6.899, 1.036, 16.613], [7.392, 9.326, 24.209], [5.645, 8.038, 23.83], [3.903, -0.127, 20.673], [2.146, 4.054, 22.246], [0.899, 7.183, 17.107], [3.896, 1.644, 24.268], [0.248, 9.214, 15.128], [9.099, 6.337, 15.363], [5.855, 5.286, 18.554], [9.148, 2.795, 23.834], [0.394, 0.21, 22.735], [5.65, 4.046, 22.249], [0.398, 1.644, 24.263], [5.794, -0.073, 18.702], [9.064, 7.735, 18.366], [7.324, 2.752, 20.411], [9.143, 8.039, 23.828], [9.157, 9.126, 20.107], [3.889, 9.328, 24.204], [7.393, 6.886, 24.256], [6.045, 7.874, 18.097], [3.709, 8.096, 19.578], [3.937, 5.223, 20.652], [0.31, -0.01, 20.564], [7.394, 5.455, 22.729], [7.423, 1.266, 19.07], [7.528, 0.001, 20.634], [0.658, 1.842, 16.803], [5.44, 9.014, 20.109], [1.833, -0.189, 18.376], [0.246, 1.205, 18.586], [3.891, 6.888, 24.255], [3.894, 4.083, 24.201], [2.252, 4.049, 20.146], [9.726, 7.949, 16.229], [0.39, 9.329, 24.2], [3.892, 5.457, 22.729], [7.408, 6.504, 18.964], [7.494, 5.262, 20.584], [7.398, 1.642, 24.27], [3.895, 0.21, 22.742], [0.396, 4.085, 24.197], [2.174, 9.306, 20.114], [5.648, 9.296, 22.251], [2.145, 6.576, 22.432], [5.648, 2.792, 23.836], [2.147, 1.324, 22.447], [8.986, 2.489, 18.503], [5.644, 6.57, 22.439], [1.917, 5.169, 18.542], [2.142, 9.3, 22.246], [9.146, 4.049, 22.246], [2.147, 2.796, 23.832], [5.647, 1.321, 22.454], [6.304, 9.465, 16.914], [3.831, 2.912, 19.737], [9.145, 1.325, 22.45], [7.396, 0.207, 22.742], [0.303, 5.207, 20.615], [9.133, 5.185, 18.536], [0.544, 7.99, 20.06], [2.143, 8.04, 23.825], [7.324, 7.978, 20.336], [5.548, 3.989, 20.046], [0.393, 5.459, 22.724], [7.399, 4.082, 24.204], [9.138, 9.3, 22.249], [9.159, 3.827, 20.116], [0.321, 6.412, 18.84], [0.394, 6.889, 24.251], [4.67, 2.538, 15.819], [9.552, 3.79, 16.173], [4.876, 9.402, 15.669], [9.785, 10.674, 14.077], [0.614, 2.755, 19.862], [3.491, 5.799, 11.482], [3.786, 6.491, 17.35], [6.875, 6.943, 14.282], [6.447, 0.57, 13.958], [6.818, 3.524, 15.67], [4.849, 2.472, 10.986], [3.611, 1.141, 18.554], [2.278, 0.236, 15.521], [9.043, -0.059, 18.544], [7.827, 8.817, 15.86]]}, "run_times": ["melt and quench of 2 cells with the learned potential PET-MAD, 64 runs (159 atoms): 2,078 to 5,082 s each on 4 vCPUs (AMD EPYC, Intel Xeon).", "r²SCAN relaxation, 126 runs (159 atoms): 127 to 819 s each on 16 vCPUs (AMD EPYC, Intel Xeon).", "HSE06 single point, 4 runs (159 atoms): 568 to 1,014 s each on 16 vCPUs (AMD EPYC, Intel Xeon)."]}